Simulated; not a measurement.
{"formula": "AgTe2Se3", "space_group": "I4/mmm", "property": "Bader charges", "method": {"name": "r²SCAN+rVV10, with Bader's analysis of the density", "program": "our DFT code", "known_error": "In our tests on over 100 crystals, our DFT code's and VASP's mean charges of an element differed by 0.01 e in the median, and by about 0.3 e at most, in perchlorates, where our DFT code's match a calculation with all the electrons."}, "notes": ["A Bader charge is not an oxidation state: in a salt it's usually smaller, and in an alloy it also counts how the atoms share the space.", "Our own script averages the atoms' charges, and gives any maximum of the density on a bond between two like atoms of a non-metal or metalloid to those atoms.", "Electrons between the atoms, as in an electride, count as an atom's unless the density has a maximum there.", "The values leave out spin–orbit coupling."], "structure": {"cell": {"a": 4.089, "c": 18.257}, "sites": [["Ag", "2a", 0, 0, 0], ["Te", "4e", 0, 0, 0.3468], ["Se", "2b", 0, 0, 0.5], ["Se", "4e", 0, 0, 0.1463]], "relaxed_in": "r²SCAN+rVV10", "starting_structure": "a calculated one from the Alexandria database"}, "values": {"mean_charges_e": {"Ag": 0.4, "Te": 0.34, "Se": -0.36}, "mean_basin_volumes_Å3": {"Ag": 18.9, "Te": 29.2, "Se": 25.1}}, "ground_state": {"method": "r²SCAN+rVV10", "program": "our DFT code", "energy_above_hull_meV_per_atom": 44, "magnetic_order": "none"}, "run_times": {"this_property": ["Our DFT code, r²SCAN+rVV10 single point with Bader charges (6 atoms, 576 k-points): 19 s on 4 vCPUs (AMD EPYC)."]}}